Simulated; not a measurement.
{"formula": "Nb4Ru5Al", "space_group": "P4/mmm", "property": "electric field gradients and quadrupole couplings", "method": {"name": "r²SCAN", "program": "dft", "known_error": "In our tests on 74 crystals, none a known magnet or with a U, 83 quadrupole couplings lay typically 10% from the measured ones, but small ones can be far off, and in four salts with nearly degenerate d orbitals Fe's Mössbauer splittings were mostly 1.6 to 3 times too large."}, "notes": ["The gradients are for atoms at rest. Vzz is the tensor's principal value of largest size. A coupling is the size of eQVzz/h, for the isotope's tabulated quadrupole moment Q (Stone, IAEA, INDC(NDS)-0833, 2021). A site's number counts its element's sites in the structure's order.", "The gradients are those of the magnetic state, whose order, uneven filling of the orbitals or slight distortion can give a site a gradient or an asymmetry that the structure's symmetry forbids. Where it makes a site's atoms differ, the largest is given. An NQR line leaves out the hyperfine field of that order, which would split it."], "caution": "The crystal's structure or ground state is in some doubt; see the notes after the results.", "values": {"sites": {"Nb1": {"Vzz_1e21_V_per_m2": 0.1, "asymmetry": 0.0, "isotope": "93Nb", "quadrupole_coupling_size_MHz": 0.749, "highest_NQR_line_MHz": 0.125}, "Nb2": {"Vzz_1e21_V_per_m2": 2.17, "asymmetry": 0.0, "isotope": "93Nb", "quadrupole_coupling_size_MHz": 16.8, "highest_NQR_line_MHz": 2.8}, "Ru1": {"Vzz_1e21_V_per_m2": 3.35, "asymmetry": 0.0, "isotope": "101Ru", "quadrupole_coupling_size_MHz": 37.2, "highest_NQR_line_MHz": 11.2}, "Ru2": {"Vzz_1e21_V_per_m2": 0.27, "asymmetry": 0.0, "isotope": "101Ru", "quadrupole_coupling_size_MHz": 2.95, "highest_NQR_line_MHz": 0.886}, "Ru3": {"Vzz_1e21_V_per_m2": -2.71, "asymmetry": 0.0, "isotope": "101Ru", "quadrupole_coupling_size_MHz": 30.1, "highest_NQR_line_MHz": 9.04}, "Al": {"Vzz_1e21_V_per_m2": -1.01, "asymmetry": 0.0, "Vzz_axis": "along c", "isotope": "27Al", "quadrupole_coupling_size_MHz": 3.59, "highest_NQR_line_MHz": 1.08}}}, "structure": {"cell": {"a": 3.083, "c": 16.118}, "sites": [["Nb", "2g", 0, 0, 0.1042], ["Nb", "2g", 0, 0, 0.3103], ["Ru", "1c", 0.5, 0.5, 0], ["Ru", "2h", 0.5, 0.5, 0.2121], ["Ru", "2h", 0.5, 0.5, 0.407], ["Al", "1b", 0, 0, 0.5]], "relaxed_in": "r²SCAN", "starting_structure": "a calculated one from the Alexandria database"}, "ground_state": {"method": "r²SCAN", "program": "dft", "energy_above_hull_meV_per_atom": 90, "magnetic_order": "ferromagnetic", "kind_of_order_is_decided_in_this_method": false}, "notes_on_the_results": {"notes": ["By Löwdin's projections, Al's p orbital along the axis of Vzz holds 0.84 electrons, and the two across it 0.72 each on average. These counts move charge from anions to cations, so they compare only between sites with like neighbours, and to about 0.03 electron. In our tests an imbalance of under 0.2 electron followed the gradient poorly.", "At Nb1, Nb2, Ru1, Ru2 and Ru3, a coarser mesh of k-points may change the gradient by up to a quarter, or by 0.04 × 10²¹ V/m² where it is small.", "The remaining notes are on the crystal's structure and ground state.", "The magnetic order is undecided, since the lowest states are too close to rank with confidence. DFT often gives a metal weak moments that the real one lacks, so this one's may not be real.", "The ground state leaves out spin–orbit coupling, which is strong on Ru, and can change or remove the moments, and with them the order and any gap."]}, "run_times": {"this_property": ["r²SCAN single point with electric field gradients, 2 runs (10 atoms, spin-polarised): 57 s (1,350 k-points) and 85 s (2,646 k-points) on 16 vCPUs (AMD EPYC).", "r²SCAN single point (10 atoms, 576 k-points, spin-polarised): 90 s on 4 vCPUs (AMD EPYC).", "Together these used 44 vCPU-minutes."]}}